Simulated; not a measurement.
{"material": "amorphous SiO₂/largely crystalline HfO₂ with an oxide layer of 50% Hg and 50% Lu", "family": "dipole layers between amorphous silica and largely crystalline hafnia", "design": {"dopant": "Lu", "codopant": "Hg", "share": 50}, "added_cations_1e14_per_cm2": {"Hg": 3.63, "Lu": 3.63}, "method": "Learned potentials made this structure. NEP89 quenched the two films, and PET-MAD relaxed them, and then, with every mass set to 25 u, melted the middle of the stack at 5000 K, held it at 3200 K for 4.5 ps, cooled it to 1400 K in 9 ps and then to 100 K, and relaxed it. r²SCAN at 500 eV (PAW, Γ point, dipole correction) then relaxed it for up to 12 steps, towards 0.12 eV/Å. Atoms tagged 0 stayed where the potentials put them, and those tagged 2 moved as one body. The undoped stacks' and crystalline oxides' values were calculated beforehand in the DFT code, with the same PAW files. A threshold shift is the vacuum step of a blank, which is the same stack with a layer of HfO₂, less this stack's.", "check_against_measurements": "This method missed its check: for six elements, differences between mean shifts were 0.32 V off, where 0.25 was allowed and predicting no change gives 0.44. That supports a large change's direction, and not its size. The other quantities are unchecked. No measured shift was compared for Hg. No measured shift was compared for Lu.", "limits": "There is no silicon channel, gate metal or fixed charge, and the layer was put at the interface by hand. The potentials have no explicit long-range electrostatics. PET-MAD's energies favour large dipoles more than r²SCAN's do, so it probably exaggerates differences between layers. The slab's free faces can set its gap. The melt's height is fixed by an assumed volume for each oxide, which the added thickness mostly repeats.", "note": "This is one small glass. Its step scatters from glass to glass by 0.6 to 1.2 V, depending on the layer, so only the mean of many is a prediction. A state's shares are as the DFT code divides it among the atoms, and another division would give other shares.", "zero_of_the_shifts": "The blank only adds HfO₂ to HfO₂, which should shift nothing, yet its vacuum step lies 0.26 ± 0.05 V from that of the stack with no layer, for an unknown cause. So the zero of these shifts is unsure by about that much, and those from the blank were mostly more negative than the measured ones.", "r2SCAN": {"vacuum_step_hafnia_less_silica_eV": -1.512, "slab_gap_eV": 0.872, "highest_filled_state_shares": {"Si": 0.0, "O": 0.94, "Hf": 0.05, "Hg": 0.0, "Lu": 0.0}, "lowest_empty_state_shares": {"Si": 0.01, "O": 0.49, "Hf": 0.02, "Hg": 0.47, "Lu": 0.01}, "threshold_shift_V": -0.088, "largest_force_left_eV_per_angstrom": 0.465, "dopants": {"Hg": {"effective_coordination_number": 2.48, "oxygen_bond_angstrom": 2.08, "share_of_its_oxygens_on_Si": 0.36, "share_of_its_oxygens_on_Hf": 0.55}, "Lu": {"effective_coordination_number": 4.97, "oxygen_bond_angstrom": 2.195, "share_of_its_oxygens_on_Si": 0.29, "share_of_its_oxygens_on_Hf": 0.65}}, "Si_O_Si_bridges": 45, "oxygens_on_one_Si": 6, "O_O_bonds": 0}, "structure_from_the_learned_potentials": {"cell_angstrom": [10.5, 10.5, 29.0], "elements": "Si Si Si Si O Si O O O O O O O O Si O Si O O O O Si Si O Si O Si Si O Si O Si O O Si O O Si Si O Si O O O Si O Si O O O O O O O O Si O O O Si O O O O O O Si O O O Si O O O O Hf Hf Hf O O Hf O Hf O Hf O O Hf O O Hf Hf O O Hf Hf O O Hf Hf O O O O Hf O O Hf O Hf O O Hf O O O O O O O Hf O O O O Hf Hf O O O O O Hf Hf O O O O O O O O Hf Hf Hg Hg Lu O O Hg O O O Hg O Lu O O O O Lu Lu", "tags": "101101010100101010011001100100000010100100011100110111110010110101011110122222222111122111122121111111221112212121212212111211212211122212122222111111111111111111", "positions_angstrom": [[3.78, 0.113, 11.58], [0.029, 0.477, 6.211], [5.295, 2.567, 12.05], [1.404, 1.174, 9.903], [0.359, 4.674, 5.572], [8.342, 2.776, 11.386], [9.82, 3.483, 7.594], [9.12, 1.349, 11.617], [0.684, 6.24, 7.781], [7.167, 9.964, 11.968], [0.181, 1.954, 5.559], [3.672, 9.9, 7.863], [10.215, 7.603, 9.944], [10.15, 7.222, 5.583], [4.306, 3.989, 9.49], [7.643, 7.976, 5.661], [10.304, 6.179, 9.147], [6.54, 6.491, 7.459], [8.519, 3.264, 5.291], [4.637, 10.249, 10.249], [1.322, 7.658, 12.055], [5.299, 6.483, 8.471], [2.772, 0.63, 7.262], [1.548, 4.177, 12.398], [8.614, 10.299, 11.373], [7.267, 3.893, 7.513], [9.726, 9.904, 8.732], [1.428, 4.035, 10.816], [4.418, 3.445, 7.962], [9.18, 8.419, 6.087], [9.658, 9.838, 5.411], [4.358, 3.107, 6.392], [4.987, 6.878, 5.38], [2.139, 1.494, 8.49], [8.587, 5.492, 13.063], [1.559, 10.446, 6.419], [3.441, 9.28, 12.435], [0.732, 6.16, 6.151], [6.57, 6.749, 5.87], [5.279, 8.018, 8.986], [3.713, 6.039, 6.043], [9.44, 8.628, 7.706], [3.912, 6.239, 7.647], [4.854, 2.898, 10.533], [4.109, 9.097, 9.243], [3.76, 6.674, 12.27], [8.556, 4.02, 8.468], [9.779, 0.637, 7.655], [4.642, 1.129, 12.486], [9.342, 6.692, 12.242], [2.232, 6.563, 5.65], [0.765, 2.59, 10.351], [5.28, 5.319, 9.589], [9.742, 9.279, 11.978], [8.313, 3.155, 9.806], [10.288, 7.803, 11.577], [7.074, 5.351, 5.22], [8.817, 5.601, 8.791], [8.841, 4.068, 12.223], [9.993, 3.36, 5.982], [0.439, 5.162, 10.207], [2.407, 0.808, 11.108], [3.708, 4.437, 5.695], [0.544, 10.3, 9.635], [3.584, 1.677, 6.303], [9.488, 5.32, 14.41], [7.146, 3.866, 5.888], [2.796, 4.274, 9.945], [2.968, 8.258, 10.081], [8.496, 10.019, 9.764], [2.906, 7.882, 11.71], [5.812, 2.971, 5.658], [4.374, 2.742, 20.108], [0.798, 6.625, 23.727], [7.801, 6.625, 23.72], [4.301, 0.006, 22.249], [6.05, 2.671, 23.35], [7.8, 0.008, 22.251], [6.05, 4.141, 21.957], [9.553, 6.67, 21.764], [9.55, 2.67, 23.357], [3.844, 7.972, 19.622], [4.539, 0.15, 16.849], [9.33, 3.101, 18.0], [2.625, 1.978, 19.664], [6.052, 6.669, 21.764], [9.551, 4.142, 21.966], [7.768, 4.339, 18.591], [9.565, 5.691, 18.107], [4.424, 5.574, 20.105], [2.532, 9.509, 19.172], [7.801, 5.256, 22.247], [7.796, 3.818, 23.777], [1.035, 7.942, 19.419], [0.801, 5.258, 22.253], [2.857, 7.171, 16.081], [6.424, 5.907, 18.091], [7.851, 5.564, 20.189], [0.665, 4.168, 18.082], [7.649, 9.623, 18.315], [4.609, 7.363, 15.213], [7.838, 2.814, 19.98], [2.547, 1.422, 21.767], [2.549, 9.394, 21.966], [9.502, 1.545, 19.523], [9.268, 0.26, 18.042], [6.114, 3.278, 18.125], [0.798, 0.008, 22.253], [6.052, 1.418, 21.767], [5.923, 7.044, 19.613], [2.547, 6.673, 21.769], [2.337, 6.09, 17.688], [4.3, 5.257, 22.248], [8.208, 8.358, 16.629], [4.302, 6.623, 23.723], [1.16, 7.136, 15.035], [9.55, 9.393, 21.961], [4.301, 3.816, 23.775], [3.997, 0.104, 20.171], [6.051, 9.391, 21.96], [6.05, 1.847, 19.674], [5.914, 8.395, 18.072], [7.732, 0.249, 20.122], [0.8, 1.376, 23.728], [6.049, 0.523, 18.112], [9.732, 6.923, 19.679], [2.55, 2.67, 23.353], [3.069, 8.971, 17.124], [7.799, 9.067, 23.777], [0.797, 9.068, 23.778], [1.021, 0.198, 20.081], [4.514, 1.927, 16.02], [2.626, 6.377, 19.641], [2.549, 7.921, 23.354], [4.301, 9.065, 23.777], [0.801, 3.818, 23.78], [2.621, 3.576, 18.255], [7.801, 1.376, 23.726], [2.87, 0.768, 18.061], [4.3, 1.374, 23.722], [2.55, 4.143, 21.964], [9.55, 1.422, 21.77], [6.051, 7.919, 23.35], [9.549, 7.92, 23.35], [9.918, 7.746, 15.83], [6.481, 9.881, 13.799], [4.322, 3.863, 16.873], [7.058, 5.873, 13.347], [6.891, 2.398, 11.975], [9.123, 3.114, 15.526], [5.801, 5.001, 15.743], [0.803, 5.409, 20.088], [4.953, 3.589, 13.221], [6.608, 2.931, 14.934], [0.658, 3.809, 16.086], [4.913, 5.661, 13.764], [3.109, 5.205, 15.23], [5.792, 9.721, 15.621], [0.681, 2.731, 19.602], [8.052, 8.067, 19.567], [1.173, 4.958, 14.309], [6.384, 7.151, 16.334]]}, "structure_after_r2SCAN": {"cell_angstrom": [10.5, 10.5, 29.0], "elements": "Si Si Si Si O Si O O O O O O O O Si O Si O O O O Si Si O Si O Si Si O Si O Si O O Si O O Si Si O Si O O O Si O Si O O O O O O O O Si O O O Si O O O O O O Si O O O Si O O O O Hf Hf Hf O O Hf O Hf O Hf O O Hf O O Hf Hf O O Hf Hf O O Hf Hf O O O O Hf O O Hf O Hf O O Hf O O O O O O O Hf O O O O Hf Hf O O O O O Hf Hf O O O O O O O O Hf Hf Hg Hg Lu O O Hg O O O Hg O Lu O O O O Lu Lu", "tags": "101101010100101010011001100100000010100100011100110111110010110101011110122222222111122111122121111111221112212121212212111211212211122212122222111111111111111111", "positions_angstrom": [[3.828, 0.184, 11.554], [0.029, 0.477, 6.211], [5.325, 2.638, 12.026], [1.406, 1.178, 9.899], [0.359, 4.674, 5.572], [8.369, 2.746, 11.364], [9.82, 3.483, 7.594], [9.067, 1.295, 11.583], [0.684, 6.24, 7.781], [7.055, 9.982, 11.846], [0.181, 1.954, 5.559], [3.672, 9.9, 7.863], [10.234, 7.599, 9.933], [10.15, 7.222, 5.583], [4.359, 3.973, 9.478], [7.643, 7.976, 5.661], [10.315, 6.169, 9.135], [6.54, 6.491, 7.459], [8.519, 3.264, 5.291], [4.67, 10.297, 10.224], [1.341, 7.849, 12.067], [5.299, 6.483, 8.471], [2.772, 0.63, 7.262], [1.6, 4.164, 12.36], [8.537, 10.265, 11.309], [7.267, 3.893, 7.513], [9.726, 9.904, 8.732], [1.453, 4.009, 10.785], [4.418, 3.445, 7.962], [9.18, 8.419, 6.087], [9.658, 9.838, 5.411], [4.358, 3.107, 6.392], [4.987, 6.878, 5.38], [2.139, 1.494, 8.49], [8.749, 5.409, 12.912], [1.559, 10.446, 6.419], [3.524, 9.352, 12.43], [0.732, 6.16, 6.151], [6.57, 6.749, 5.87], [5.282, 8.017, 9.006], [3.713, 6.039, 6.043], [9.44, 8.628, 7.706], [3.912, 6.239, 7.647], [5.025, 2.882, 10.468], [4.138, 9.127, 9.234], [3.679, 6.726, 12.304], [8.556, 4.02, 8.468], [9.779, 0.637, 7.655], [4.676, 1.208, 12.475], [9.567, 6.628, 12.256], [2.232, 6.563, 5.65], [0.742, 2.582, 10.35], [5.289, 5.327, 9.599], [9.615, 9.236, 11.97], [8.26, 3.148, 9.805], [10.327, 7.846, 11.541], [7.074, 5.351, 5.22], [8.817, 5.601, 8.791], [9.034, 3.985, 12.151], [9.993, 3.36, 5.982], [0.494, 5.158, 10.172], [2.435, 0.846, 11.099], [3.708, 4.437, 5.695], [0.52, 10.308, 9.673], [3.584, 1.677, 6.303], [9.654, 5.235, 14.3], [7.146, 3.866, 5.888], [2.855, 4.189, 9.973], [2.984, 8.324, 10.09], [8.459, 10.002, 9.713], [2.922, 7.987, 11.708], [5.812, 2.971, 5.658], [4.771, 2.861, 19.968], [1.188, 6.768, 23.605], [8.192, 6.768, 23.598], [4.691, 0.149, 22.127], [6.44, 2.814, 23.228], [8.191, 0.151, 22.129], [6.441, 4.284, 21.835], [9.943, 6.813, 21.642], [9.94, 2.813, 23.234], [4.208, 8.136, 19.511], [4.878, 0.378, 16.814], [9.611, 3.233, 17.618], [2.991, 2.151, 19.577], [6.442, 6.812, 21.642], [9.942, 4.284, 21.844], [8.142, 4.532, 18.481], [9.932, 5.829, 18.008], [4.829, 5.721, 19.958], [2.895, 9.658, 19.057], [8.191, 5.399, 22.125], [8.187, 3.961, 23.655], [1.404, 8.116, 19.301], [1.191, 5.401, 22.13], [3.21, 7.378, 15.976], [6.79, 6.073, 17.934], [8.178, 5.746, 20.059], [1.093, 4.397, 17.966], [8.016, 9.8, 18.206], [4.967, 7.528, 15.065], [8.321, 2.974, 19.79], [2.938, 1.565, 21.645], [2.94, 9.537, 21.844], [9.94, 1.583, 19.423], [9.67, 0.367, 17.903], [6.481, 3.466, 18.026], [1.189, 0.151, 22.131], [6.443, 1.561, 21.645], [6.321, 7.176, 19.515], [2.937, 6.815, 21.647], [2.733, 6.282, 17.571], [4.691, 5.4, 22.126], [8.541, 8.583, 16.444], [4.692, 6.766, 23.601], [1.49, 7.337, 14.949], [9.94, 9.536, 21.839], [4.692, 3.959, 23.653], [4.341, 0.261, 20.025], [6.442, 9.533, 21.838], [6.484, 2.029, 19.57], [6.286, 8.578, 18.014], [8.12, 0.402, 19.99], [1.19, 1.519, 23.606], [6.435, 0.717, 18.012], [10.137, 7.093, 19.579], [2.941, 2.813, 23.231], [3.454, 9.151, 17.025], [8.189, 9.21, 23.655], [1.188, 9.211, 23.656], [1.355, 0.391, 19.953], [4.954, 2.166, 15.933], [3.039, 6.528, 19.542], [2.94, 8.064, 23.232], [4.691, 9.208, 23.655], [1.191, 3.961, 23.658], [3.021, 3.83, 18.26], [8.191, 1.518, 23.604], [3.209, 0.978, 17.943], [4.69, 1.517, 23.6], [2.941, 4.286, 21.842], [9.94, 1.564, 21.648], [6.441, 8.062, 23.228], [9.94, 8.062, 23.228], [10.277, 7.989, 15.734], [6.596, 9.898, 13.739], [4.677, 4.094, 16.892], [7.226, 5.781, 13.116], [6.953, 2.51, 12.166], [9.405, 3.743, 15.644], [6.177, 5.152, 15.578], [1.198, 5.572, 19.946], [4.906, 3.758, 13.078], [6.648, 3.199, 14.747], [1.129, 4.135, 15.977], [5.109, 5.837, 13.614], [3.481, 5.403, 15.139], [6.106, 9.85, 15.621], [0.968, 2.896, 19.34], [8.482, 8.233, 19.404], [1.585, 5.18, 14.178], [6.707, 7.424, 16.258]]}, "run_times": ["melt and quench of 2 cells with the learned potential PET-MAD, 64 runs (162 atoms): 2,402 to 5,779 s each on 4 vCPUs (AMD EPYC, Intel Xeon).", "r²SCAN relaxation, 122 runs (162 atoms): 155 to 1,559 s each on 16 vCPUs (AMD EPYC, Intel Xeon).", "HSE06 single point, 3 runs (162 atoms): 502 to 911 s each on 16 vCPUs (AMD EPYC, Intel Xeon)."]}